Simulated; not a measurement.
{"formula": "Cs2Sn2O3", "space_group": "Pnma", "property": "electric field gradients and quadrupole couplings", "method": {"name": "r²SCAN+rVV10", "program": "dft", "known_error": "In our tests on 74 crystals, 83 quadrupole couplings of various elements lay typically 10% from the measured ones, and within 25% four times in five, though small ones can be far off."}, "notes": ["The gradients are for atoms at rest. Vzz is the tensor's principal value of largest size. A coupling is the size of eQVzz/h, for the isotope's tabulated quadrupole moment Q (Stone, IAEA, INDC(NDS)-0833, 2021). A site's number counts its element's sites in the structure's order.", "Spin–orbit coupling is left out, which can move the gradients at and beside Sn. In our tests it moved some heavy elements' by next to nothing, and Bi's in Bi₂Se₃ by over half.", "The remaining notes are on the crystal's structure and ground state.", "The gap in r²SCAN+rVV10 is typically 20 to 30% too narrow, by our tests."], "caution": "Some of these results are doubtful; see the notes after them.", "values": {"sites": {"Cs1": {"Vzz_1e21_V_per_m2": -11.7, "asymmetry": 0.55, "isotope": "133Cs", "quadrupole_coupling_size_MHz": 0.969, "highest_NQR_line_MHz": 0.201}, "Cs2": {"Vzz_1e21_V_per_m2": -10.6, "asymmetry": 0.5, "isotope": "133Cs", "quadrupole_coupling_size_MHz": 0.876, "highest_NQR_line_MHz": 0.183}, "Sn1": {"Vzz_1e21_V_per_m2": -22.2, "asymmetry": 0.12}, "Sn2": {"Vzz_1e21_V_per_m2": -24.2, "asymmetry": 0.07}, "O1": {"Vzz_1e21_V_per_m2": 6.56, "asymmetry": 0.84, "Vzz_axis": "at 39° to its shortest bond (to Sn)", "isotope": "17O", "quadrupole_coupling_size_MHz": 4.06, "highest_NQR_line_MHz": 1.1}, "O2": {"Vzz_1e21_V_per_m2": 5.85, "asymmetry": 0.55, "Vzz_axis": "at 27° to its shortest bond (to Sn)", "isotope": "17O", "quadrupole_coupling_size_MHz": 3.62, "highest_NQR_line_MHz": 1.03}}}, "structure": {"cell": {"a": 13.623, "b": 6.087, "c": 8.839}, "sites": [["Cs", "4c", 0.0934, 0.25, 0.1662], ["Cs", "4c", 0.3701, 0.25, 0.9693], ["Sn", "4c", 0.1318, 0.25, 0.7221], ["Sn", "4c", 0.303, 0.25, 0.4226], ["O", "4c", 0.1587, 0.25, 0.4944], ["O", "8d", 0.2264, 0.5026, 0.7691]], "relaxed_in": "r²SCAN+rVV10", "starting_structure": "a measured one from the Crystallography Open Database"}, "ground_state": {"method": "r²SCAN+rVV10", "program": "dft", "energy_above_hull_meV_per_atom": 0, "magnetic_order": "none"}, "notes_on_the_results": {"notes": ["By Löwdin's projections, O1's p orbital along the axis of Vzz holds 1.54 electrons, and the two across it 1.73 each on average; O2's p orbital along the axis of Vzz holds 1.55 electrons, and the two across it 1.72 each on average. These counts move charge from anions to cations, so they compare only between sites with like neighbours, and to about 0.03 electron. In our tests an imbalance of under 0.2 electron followed the gradient poorly.", "Where the asymmetry is near 1, Vzz's sign and axis say little."]}, "run_times": {"this_property": ["r²SCAN+rVV10 single point with electric field gradients (28 atoms, 48 k-points): 19 s on 16 vCPUs (AMD EPYC).", "r²SCAN+rVV10 single point (28 atoms, 48 k-points): 18 s on 16 vCPUs (AMD EPYC).", "Together these used 9.9 vCPU-minutes."]}}